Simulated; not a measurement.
{"formula": "PtAuInTe3", "space_group": "Cmcm", "property": "optical response and colour of a metal", "method": {"name": "r²SCAN+rVV10", "program": "dft", "known_error": "In our tests on 21 metals, its reflectance near 633 nm missed the measured one by 4 percentage points in the median, but by 19 to 28 in copper, TiN and AuAl₂, and in an earlier test by 38 in VN."}, "notes": ["The spectrum is that of independent particles, without local fields or spin–orbit coupling. The free electrons' damping isn't calculated, but taken as 0.1 eV. The transitions between bands are smeared by 0.1 eV, and their lifetimes, which would smooth peaks and dips, are left out.", "A reflectance is a flat surface's at normal incidence, and the colour is that of its mirror reflection in daylight. They and ε are means over polarisations. The film is free-standing and has that mean ε, and the sunlight is AM1.5G. The sphere is far smaller than the wavelength, and a value for a range is a mean over photon energy.", "The lowest plasmon is taken as the first energy at which ε₁ rises through zero with an ε₂ under 2, or under 5 if that zero is sharp. The strongest peak of energy loss can lie far higher. Over 8 eV ε₁ often grazes zero, so the plasmon can be many eV wide, and another zero could have counted. Its energy hasn't been tested against measurement."], "values": {"unscreened_plasma_energy_of_free_electrons_eV": 4.06, "least_unscreened_plasma_energy_over_polarisations_eV": 3.54, "polarisation_of_plasmon_and_onset": "along c", "lowest_plasmon_eV": 15.74, "interband_onset_eV": null, "reflectance_percent": {"450 nm": 60, "550 nm": 57, "633 nm": 63, "650 nm": 64}, "permittivity_at_633_nm": {"ε1": -7.9, "ε2": 22}, "interband_ε2": {"0.5 eV": 64, "0.75 eV": 61, "1 eV": 41, "1.25 eV": 35, "1.5 eV": 33, "2 eV": 20, "3 eV": 14, "5 eV": 5.4}, "plasmonic_quality_−ε1/ε2_at_633_nm": 0.36, "colour_CIELAB": {"L*": 81, "a*": 4, "b*": -1, "C*": 4}, "sunlight_absorbed_by_an_opaque_piece_percent": 36, "daylight_through_a_10_nm_film_percent": 22, "width_of_hyperbolic_range_eV": 0.0, "absorption_of_a_small_sphere_in_water_um2_per_um3": {"400 to 700 nm": 14, "700 to 1350 nm": 3.7}, "mean_interband_ε2_from_800_to_2500_nm": 46}, "structure": {"cell": {"a": 4.057, "b": 12.733, "c": 11.588}, "sites": [["Pt", "4a", 0, 0, 0], ["Au", "4c", 0, 0.3419, 0.25], ["In", "4c", 0, 0.6912, 0.25], ["Te", "4c", 0, 0.0142, 0.25], ["Te", "8f", 0, 0.3642, 0.0146]], "relaxed_in": "r²SCAN+rVV10", "starting_structure": "a calculated one from the Open Quantum Materials Database"}, "ground_state": {"method": "r²SCAN+rVV10", "program": "dft", "energy_above_hull_meV_per_atom": 76, "magnetic_order": "none"}, "notes_on_the_results": {"notes": ["The free electrons' plasma energy is 4.06 eV (3.8 along a, 3.5 along b and 4.7 along c). The plasmon is given for light polarised along c, where the crystal conducts best. With the transitions between bands, the lowest plasmon lies at 15.74 eV, where that polarisation's ε₁ rises through zero and ε₂, with the free electrons' part, is 0.88.", "For light polarised along c, the ε₂ of the transitions between bands is already over 1 at 0.3 eV, the lowest energy that is looked at, so no onset is given. A clear window, in which it stays under 1 just above the plasmon, is looked for only where the plasmon lies under 5 eV.", "At 633 nm, depending on the polarisation, it reflects 63% along a, 61% along b and 65% along c, a contrast of 4 points.", "The absorption of a small sphere of it in water has no strong, clear peak between 0.5 and 5 eV, but rises to 96 μm² per μm³ by 5 eV. The sphere's plasmon needs ε₁ near −3.5 and a small ε₂.", "From 0.84 eV to 1.61 eV, ε₁ is negative for one polarisation and positive for another, and that is the widest of several such stretches. But to count as hyperbolic it has to be larger in size than ε₂ in both, and no such range is 0.05 eV wide. Within that stretch it comes nearest at 1.11 eV, where ε is 12 + 34i along a, 8.1 + 32i along b and −38 + 51i along c."]}, "run_times": {"this_property": ["r²SCAN+rVV10 single point with independent-particle optics (12 atoms, 192 k-points, 193 bands, k·p interpolation between the k-points): 1.8 min on 16 vCPUs (Intel Xeon)."]}}